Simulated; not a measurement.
{"formula": "MgMoO4", "space_group": "I4_1/amd", "property": "Seebeck coefficient against doping and temperature", "of": {"carriers": "electrons"}, "method": {"name": "Boltzmann equation at a constant relaxation time, on r²SCAN's bands with spin–orbit coupling", "program": "The DFT code and BoltzTraP2 26.3.1", "known_error": "In our only tests with gaps over 1 eV in r²SCAN, on three oxides and TiCoSb, whose gaps reach 2.2 eV, it fell short of all 14 measured coefficients, typically by a third."}, "notes": ["BoltzTraP2 interpolated the bands from 113 k-points that symmetry leaves distinct, and misses further points near the edges by about 1 meV.", "Each mass is that of one parabolic band with as many electrons and the same conductivity or Seebeck coefficient.", "The values without an axis are for grains of all orientations side by side.", "While one sign of carrier conducts, the coefficient depends on how the relaxation time changes with energy, and not on its length. The second set of values has scattering in proportion to the density of states, which in doped crystals missed measurements by more, nearly always falling short, and sometimes had the wrong sign.", "Doping only moves the Fermi level in the static crystal's bands, which is crude at 10²¹ per cm³. Phonon drag and polarons are left out, and whether the crystal can be so doped or so heated isn't calculated.", "The remaining notes are on the crystal's structure and ground state.", "In a wide-gap oxide of Ti, V, Nb, Ta, Mo or W, the gap in r²SCAN is typically 0 to 15% below the measured edge of absorption, by our tests."], "caution": "The crystal's structure or ground state is in some doubt; see the notes after the results.", "structure": {"origin_choice": 2, "cell": {"a": 6.725, "c": 6.638}, "sites": [["Mg", "4a", 0, 0.75, 0.125], ["Mo", "4b", 0, 0.25, 0.375], ["O", "16h", 0, 0.0402, 0.2152]], "relaxed_in": "r²SCAN", "starting_structure": "a guess, made by putting other elements into a known structure and scaling its cell"}, "values": {"net_doping_per_cm3": [1e+18, 1e+19, 1e+20, 1e+21], "seebeck_coefficient_microvolt_per_K": {"300 K": [-564, -367, -183, -86], "600 K": [-692, -495, -304, -152], "900 K": [-772, -574, -378, -199]}, "seebeck_coefficient_with_scattering_by_density_of_states_microvolt_per_K": {"300 K": [-504, -308, -127, 14], "600 K": [-598, -401, -207, -39], "900 K": [-668, -470, -274, -91]}, "seebeck_coefficient_by_axis_microvolt_per_K": {"a": {"300 K": [-565, -368, -184, -91], "600 K": [-696, -498, -307, -155], "900 K": [-773, -575, -379, -199]}, "c": {"300 K": [-562, -365, -181, -77], "600 K": [-688, -490, -298, -148], "900 K": [-771, -573, -378, -201]}}, "conductivity_over_relaxation_time_1e18_per_ohm_m_s": {"300 K": [0.016, 0.16, 1.5, 12], "600 K": [0.013, 0.13, 1.2, 9.8], "900 K": [0.0089, 0.089, 0.87, 7.5]}, "conductivity_over_relaxation_time_by_axis_1e18_per_ohm_m_s": {"a": {"300 K": [0.014, 0.14, 1.4, 11], "600 K": [0.011, 0.11, 1.1, 9.1], "900 K": [0.0081, 0.081, 0.8, 6.9]}, "c": {"300 K": [0.019, 0.19, 1.9, 14], "600 K": [0.015, 0.15, 1.4, 11], "900 K": [0.01, 0.1, 1.0, 8.6]}}, "fermi_level_above_the_conduction_band_bottom_eV": {"300 K": [-0.1, -0.04, 0.03, 0.16], "600 K": [-0.28, -0.16, -0.03, 0.12], "900 K": [-0.5, -0.32, -0.13, 0.06]}, "conductivity_mass_in_electron_masses": {"300 K": [1.8, 1.8, 1.8, 2.3], "600 K": [2.2, 2.3, 2.3, 2.9], "900 K": [3.2, 3.2, 3.2, 3.8]}, "seebeck_mass_in_electron_masses": {"300 K": [1.7, 1.7, 1.8, 3.0], "600 K": [2.3, 2.3, 2.4, 3.1], "900 K": [2.9, 2.9, 2.9, 3.2]}, "highest_power_factor_over_relaxation_time_1e10_W_per_m_K2_s": {"300 K": 8.9, "600 K": 23, "900 K": 30}, "doping_at_that_power_factor_per_cm3": {"300 K": 1e+21, "600 K": 1e+21, "900 K": 1e+21}, "seebeck_coefficient_at_that_power_factor_microvolt_per_K": {"300 K": -86, "600 K": -152, "900 K": -199}, "with_a_coefficient_of_at_least_100_microvolt_per_K": {"highest_power_factor_over_relaxation_time_1e10_W_per_m_K2_s": {"300 K": 6.8}, "doping_at_that_power_factor_per_cm3": {"300 K": 5e+20}, "seebeck_coefficient_at_that_power_factor_microvolt_per_K": {"300 K": -101}}, "gap_of_these_bands_eV": 4.12}, "ground_state": {"method": "r²SCAN", "program": "dft", "energy_above_hull_meV_per_atom": 88, "magnetic_order": "none"}, "notes_on_the_results": {"notes": ["The bands have a gap of 4.12 eV, against a gap of 4.12 eV without spin–orbit coupling.", "Within 0.3 eV of their bottom, the conduction bands have minima at Γ (one valley), at a point near k = (0, 0, 0.57) (2 valleys, 0.16 eV higher) and at a point near k = (0.05, 0.05, 0.31) (2 valleys, 0.25 eV higher). Here k is in the reciprocal axes of the conventional cell. Valleys with a barrier of under 15 meV between them count as one.", "The highest power factor is sought among the dopings of 10¹⁷ to 10²¹ per cm³ that give the coefficient the carriers' own sign, and leave the Fermi level within 0.5 eV of the gap. At 300, 600 and 900 K it is still rising at one of those limits. At 300 K its coefficient is under 100 μV/K in size, so the carriers' own conduction of heat would leave a poor thermoelectric.", "The remaining notes are on the crystal's structure and ground state.", "The crystal lies 88 meV per atom above another structure of this formula, a measured one (COD 2300504) in space group C2/m."]}, "run_times": {"this_property": ["r²SCAN+SOC single point with band energies, 2 runs (12 atoms, 4×4×4 k-mesh): 8 s (bands at 36 k-points) and 14 s (bands at 105 k-points) on 16 vCPUs (AMD EPYC).", "BoltzTraP2, band interpolation and Boltzmann transport (12 atoms, 13 bands, 113 irreducible k-points): 7 s on 4 vCPUs (AMD EPYC).", "BoltzTraP2, band interpolation and search for valleys (12 atoms, 13 bands, 113 irreducible k-points): 3 s on 4 vCPUs (AMD EPYC).", "Together these used 6.5 vCPU-minutes."]}}